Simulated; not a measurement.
{"formula": "LaMgPd2P2", "space_group": "P-3m1", "property": "Bader charges", "method": {"name": "r²SCAN, with Bader's analysis of the density", "program": "our DFT code", "known_error": "In our tests on over 100 crystals, our DFT code's and VASP's mean charges of an element differed by 0.01 e in the median, and by about 0.3 e at most, in perchlorates, where our DFT code's match a calculation with all the electrons."}, "notes": ["A Bader charge is not an oxidation state: in a salt it's usually smaller, and in an alloy it also counts how the atoms share the space.", "Our own script averages the atoms' charges, and gives any maximum of the density on a bond between two like atoms of a non-metal or metalloid to those atoms.", "Electrons between the atoms, as in an electride, count as an atom's unless the density has a maximum there."], "structure": {"cell": {"a": 4.147, "c": 7.432}, "sites": [["La", "1a", 0, 0, 0], ["Mg", "1b", 0, 0, 0.5], ["Pd", "2d", "1/3", "2/3", 0.3047], ["P", "2d", "1/3", "2/3", 0.7386]], "relaxed_in": "r²SCAN", "starting_structure": "a calculated one from the Alexandria database"}, "values": {"mean_charges_e": {"La": 1.65, "Mg": 1.65, "Pd": -0.67, "P": -0.98}, "mean_basin_volumes_Å3": {"La": 20.8, "Mg": 5.8, "Pd": 20.8, "P": 21.2}}, "ground_state": {"method": "r²SCAN", "program": "our DFT code", "energy_above_hull_meV_per_atom": 35, "magnetic_order": "none"}, "run_times": {"this_property": ["Our DFT code, r²SCAN single point with Bader charges (6 atoms, 972 k-points): 18 s on 4 vCPUs (AMD EPYC)."]}}